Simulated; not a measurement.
{"formula": "Ba2Cr5S10", "space_group": "P-1", "property": "magnetic ground state among collinear orders", "method": {"name": "r²SCAN", "program": "dft", "known_error": "On metals of V to Ni other than oxides and halides in our tests, it told rightly whether a magnet has a net moment or is an antiferromagnet in 82 of 96, made strong magnets' net moments 14% too large on average, and gave moments to 13 of 22 that have no magnetic order. Its competing phases and elements may have used any of our builds. Put on one zero, their energies agreed within 0.13 meV per atom in nine of ten, but about one magnetic run in fifty ended in another state."}, "notes": ["The moments are spins alone, and a site's is that within a sphere whose radius is about 0.4 of its atom's shortest bond.", "A label such as Cr1 counts that element's sites, in the structure's order.", "Plain r²SCAN's moments in the antiferromagnetic metals that we tested were about right where the measured ones are large, but 1 to 2 μB too high where those are about 2 μB or less. Plain r²SCAN also gives moments, small or large, to many metals that have no magnetic order.", "Without a U, r²SCAN can turn an insulating sulfide or selenide with moments into a metal, as r²SCAN did GaV₄S₈ in our tests, though most such metals had no gap in HSE06 either."], "caution": "Some of these results are doubtful; see the notes after them.", "values": {"magnetic_order": "antiferromagnetic", "kind_of_order_is_decided_in_this_method": false, "net_moment_μB_per_formula_unit": 0.0, "site_moments_μB": {"Cr1": [2.42, -2.42], "Cr2": [2.68, -2.68], "Cr3": [2.63, -2.63], "Cr4": [2.59, -2.59], "Cr5": [2.61, -2.61], "S1": [0.07, -0.07], "S2": [0.04, -0.04], "S3": [0.05, -0.05], "S4": [0.05, -0.05], "S5": [0.05, -0.05], "S6": [0.13, -0.13], "S7": [0.09, -0.09], "S8": [0.1, -0.1]}, "list_of_orders": [{"order": "the ground state's order (spins opposed in all of the Cr1–Cr5 pairs at 2.95 Å, none at 3.02 Å, none of the Cr2–Cr3 pairs at 3.12 Å, all of the Cr3–Cr3 pairs at 3.40 Å, none of the Cr2–Cr3 pairs at 4.40 Å, all at 4.43 Å, all of the Cr2–Cr4 pairs at 4.46 Å, none at 4.51 Å and all of the Cr2–Cr5 pairs at 4.63 Å)", "energy_meV_per_magnetic_atom": -4.3}, {"order": "spins opposed in all of the Cr1–Cr5 pairs at 2.95 Å, all at 3.02 Å, none of the Cr2–Cr3 pairs at 3.12 Å, none of the Cr3–Cr3 pairs at 3.40 Å, none of the Cr2–Cr3 pairs at 4.40 Å, none at 4.43 Å, none of the Cr2–Cr4 pairs at 4.46 Å, none at 4.51 Å and all of the Cr2–Cr5 pairs at 4.63 Å", "energy_meV_per_magnetic_atom": -2.2}, {"order": "spins opposed in half of the Cr1–Cr5 pairs at 2.95 Å, half at 3.02 Å, none of the Cr2–Cr3 pairs at 3.12 Å, none of the Cr3–Cr3 pairs at 3.40 Å, none of the Cr2–Cr3 pairs at 4.40 Å, none at 4.43 Å, none of the Cr2–Cr4 pairs at 4.46 Å, none at 4.51 Å and half of the Cr2–Cr5 pairs at 4.63 Å", "energy_meV_per_magnetic_atom": -1.1}, {"order": "parallel spins", "energy_meV_per_magnetic_atom": 0}]}, "structure": {"cell": {"a": 5.896, "b": 6.819, "c": 17.197, "alpha": 84.54, "beta": 87.45, "gamma": 90.07}, "sites": [["Ba", "2i", 0.1409, 0.1852, 0.2671], ["Ba", "2i", 0.2648, 0.7635, 0.9439], ["Cr", "2i", 0.0626, 0.2864, 0.8456], ["Cr", "2i", 0.2163, 0.3292, 0.6715], ["Cr", "2i", 0.2619, 0.3776, 0.4906], ["Cr", "2i", 0.2725, 0.876, 0.4982], ["Cr", "2i", 0.421, 0.7104, 0.1665], ["S", "2i", 0.0784, 0.1112, 0.573], ["S", "2i", 0.0867, 0.603, 0.5772], ["S", "2i", 0.149, 0.6852, 0.2731], ["S", "2i", 0.1856, 0.481, 0.1077], ["S", "2i", 0.1864, 0.968, 0.1074], ["S", "2i", 0.3169, 0.264, 0.9418], ["S", "2i", 0.3265, 0.0772, 0.7696], ["S", "2i", 0.3278, 0.5322, 0.7697], ["S", "2i", 0.4294, 0.1417, 0.416], ["S", "2i", 0.4443, 0.6485, 0.4172]], "relaxed_in": "r²SCAN", "starting_structure": "a calculated one from the Materials Project"}, "ground_state": {"method": "r²SCAN", "program": "dft", "energy_above_hull_meV_per_atom": 32}, "notes_on_the_results": {"notes": ["By their coarse meshes of k-points, the list's energies can be several meV off.", "The magnetic order is undecided, since the lowest states are too close to rank with confidence. One of them has a net moment of 2.0 μB per formula unit, and the values are for another. Spins are opposed in all of the Cr1–Cr5 pairs at 2.87 Å and in none at 3.04 Å. The pairs that S bridges at over 140° are Cr–S–Cr at 4.57 Å (154°), all opposed.", "This is the lowest state found from 58 collinear starts. The list's distances and energies, per Cr, are from rougher runs with fewer k-points, on the structure relaxed from parallel spins. With the two compared states relaxed and with the full k-points, this state lies 15.1 meV per Cr below parallel spins. The list leaves out further states, from +0.5 up.", "This order ends lower than in the list, after a relaxation that strains the crystal by up to 1.2% and shifts atoms by up to 0.09 Å.", "The ground state's Fermi level lies about 0.3 eV below a gap of about 1.0 eV, with 4 holes between them for every 68 atoms."]}}